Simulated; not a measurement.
{"material": "amorphous Ge₀.₅Ti₀.₅O₁.₄₅N₀.₃₆ on Si", "family": "amorphous insulators on silicon, germanium and other cubic channels", "design": {"channel": "Si", "host": "Ti", "guest": "Ge", "share": 0.5, "nitrogen": 0.2}, "what": "one periodic stack of amorphous Ge₀.₅Ti₀.₅O₁.₄₅N₀.₃₆ and Si(001), with two interfaces", "formula": "Ti22Ge22N18O77Si88", "method": "A stack is periodic, with two abrupt interfaces on Si(001), and has no native oxide, interlayer, hydrogen or fixed charge. The insulator has just enough extra anions to take the electrons of the faces' cut bonds. The insulator was melted and quenched between the faces by the learned potential PET-MAD, with every mass set to 25 u, under restraints that keep the channel whole, its back bonds free of anions, the anions apart and the film unpolarised. Then r²SCAN relaxed it for up to about eight steps at one k-point, with the channel's inner planes held, and lined up the two sides by the potentials at their atoms. The insulator's edges are medians over 6 cells of the glass alone, which PET-MAD quenched and r²SCAN relaxed. They are from PBE0 with 1/ε∞ of exact exchange, in one snapshot of PET-MAD's zero-point and 300 K vibrations. The channel's edges are HSE06's at r²SCAN's lattice, with the valence edge raised as spin–orbit coupling raises r²SCAN's. The code is our DFT code, but for the channel's lattice and spin–orbit shift and the glass's ε∞, which are VASP's.", "check_against_measurements": {"summary": "This method failed its check, against internal photoemission from one group on 12 channels and photoemission from seven groups on silicon. Between channels, a change in the insulator's conduction edge over the channel's valence edge was 0.68 eV off (root mean square), where 0.5 was allowed and predicting no change gives 0.70. A change of insulator was 0.69 eV off for electrons, against 0.64, and 0.87 for holes, against 0.92. Without silica, both were about twice as far off as predicting no change. Against internal photoemission, the conduction edges of insulators other than silica lay 0.5 eV too low on silicon, on average, and 0.5 eV too high on germanium. Barriers for holes were 0.7 eV too high on average, and Al₂O₃'s and HfO₂'s on silicon 0.9 to 2.3 eV too high. Nine of the alloy channels weren't compared, SiGe among them. The channel's gap, which the barrier for electrons subtracts, is unchecked, as are the density, the permittivity and the bonds.", "properties": {}}, "caveats": ["The potential feels no long-range field, and it sets where the ions near the interface end up, and so the interface's dipole. Melting eight pairs again in r²SCAN moved their mean barriers by up to 0.7 eV, and the standard errors leave that out.", "A stack has a gap if r²SCAN gives it over 0.3 eV at its one k-point. The others are averaged in, and the mean is unsound if they are the majority.", "By our own rule, a cell is partly crystallised if its cations' strongest Bragg peak is over half a perfect crystal's. Glassy ones have 0.15 to 0.4 of it, and some lie between.", "The hybrid's gaps of these glasses can miss those of real films by about 2 eV either way. Silica's is 9.9 eV against a measured 8.9 (Afanas'ev and Stesmans, 2000)."], "against_photoemission": "This very pair wasn't compared. In the check's TiO₂ on Si, the barrier for holes is 1.13 eV above one group's measured value. Nitrogen moves the valence edge, and this design may miss by another amount.", "this_stack": {"electron_barrier_ev": null, "hole_barrier_ev": null, "r2scan_gap_at_one_k_point_ev": 0.153}, "mean_of_all_stacks": {"electron_barrier_ev": null, "hole_barrier_ev": null, "percent_with_a_gap": 30.0}, "partly_crystallised": false, "strongest_bragg_peak_of_the_cations": 0.25, "mean_atom_of_the_channel_faces": {"bonds_to_insulator_anions": 2.0, "bonds_to_insulator_cations": 0.0, "bonds_along_the_face": 0.0, "share_with_under_four_bonds": 0.0}, "largest_force_left_ev_angstrom": 0.059, "quench_ps": 14.7, "structure_from_learned_potential": {"lattice_angstrom": [[10.88, 0.0, 0.0], [0.0, 10.88, 0.0], [0.0, 0.0, 30.763]], "sites_fractional": [["Si", 0.9808, 0.9789, 0.4407], ["Si", 0.2812, 0.2637, 0.4436], ["Si", 0.9811, 0.4765, 0.4374], ["Si", 0.2698, 0.7717, 0.4429], ["Si", 0.4756, 0.9856, 0.4443], ["Si", 0.7724, 0.2722, 0.4438], ["Si", 0.4777, 0.4854, 0.4447], ["Si", 0.7715, 0.7728, 0.4431], ["Si", 0.128, 0.3647, 0.3986], ["Si", 0.3769, 0.1231, 0.396], ["Si", 0.1242, 0.8722, 0.3975], ["Si", 0.374, 0.6259, 0.3988], ["Si", 0.6236, 0.3772, 0.4006], ["Si", 0.8746, 0.1261, 0.3985], ["Si", 0.6235, 0.8777, 0.4002], ["Si", 0.8739, 0.6273, 0.3976], ["Si", 0.0008, 0.2466, 0.3535], ["Si", 0.2471, 0.0002, 0.3535], ["Si", 0.0008, 0.7482, 0.3532], ["Si", 0.2484, 0.4992, 0.3548], ["Si", 0.5034, 0.2509, 0.3542], ["Si", 0.7473, 0.0016, 0.3547], ["Si", 0.5013, 0.7502, 0.3548], ["Si", 0.7472, 0.501, 0.3546], ["Si", 0.125, 0.125, 0.3094], ["Si", 0.375, 0.375, 0.3094], ["Si", 0.125, 0.625, 0.3094], ["Si", 0.375, 0.875, 0.3094], ["Si", 0.625, 0.125, 0.3094], ["Si", 0.875, 0.375, 0.3094], ["Si", 0.625, 0.625, 0.3094], ["Si", 0.875, 0.875, 0.3094], ["Si", 0.0, 0.0, 0.2652], ["Si", 0.25, 0.25, 0.2652], ["Si", 0.0, 0.5, 0.2652], ["Si", 0.25, 0.75, 0.2652], ["Si", 0.5, 0.0, 0.2652], ["Si", 0.75, 0.25, 0.2652], ["Si", 0.5, 0.5, 0.2652], ["Si", 0.75, 0.75, 0.2652], ["Si", 0.125, 0.375, 0.221], ["Si", 0.375, 0.125, 0.221], ["Si", 0.125, 0.875, 0.221], ["Si", 0.375, 0.625, 0.221], ["Si", 0.625, 0.375, 0.221], ["Si", 0.875, 0.125, 0.221], ["Si", 0.625, 0.875, 0.221], ["Si", 0.875, 0.625, 0.221], ["Si", 0.0, 0.25, 0.1768], ["Si", 0.25, 0.0, 0.1768], ["Si", 0.0, 0.75, 0.1768], ["Si", 0.25, 0.5, 0.1768], ["Si", 0.5, 0.25, 0.1768], ["Si", 0.75, 0.0, 0.1768], ["Si", 0.5, 0.75, 0.1768], ["Si", 0.75, 0.5, 0.1768], ["Si", 0.125, 0.125, 0.1326], ["Si", 0.375, 0.375, 0.1326], ["Si", 0.125, 0.625, 0.1326], ["Si", 0.375, 0.875, 0.1326], ["Si", 0.625, 0.125, 0.1326], ["Si", 0.875, 0.375, 0.1326], ["Si", 0.625, 0.625, 0.1326], ["Si", 0.875, 0.875, 0.1326], ["Si", 0.9916, 0.0077, 0.0873], ["Si", 0.2504, 0.2516, 0.088], ["Si", 0.9989, 0.5011, 0.087], ["Si", 0.2497, 0.7514, 0.0875], ["Si", 0.4983, 0.0019, 0.0877], ["Si", 0.7495, 0.2504, 0.0861], ["Si", 0.4952, 0.5048, 0.0882], ["Si", 0.7533, 0.7488, 0.0885], ["Si", 0.1228, 0.3753, 0.0435], ["Si", 0.3821, 0.1336, 0.0427], ["Si", 0.1239, 0.8825, 0.0466], ["Si", 0.3711, 0.628, 0.0414], ["Si", 0.623, 0.3811, 0.0449], ["Si", 0.8661, 0.1281, 0.0369], ["Si", 0.6199, 0.8689, 0.0462], ["Si", 0.883, 0.6319, 0.0416], ["Si", 0.0266, 0.2319, 0.9956], ["Si", 0.2331, 0.0243, 0.0044], ["Si", 0.9841, 0.7886, 0.9984], ["Si", 0.2589, 0.4858, 0.9979], ["Si", 0.4799, 0.2867, 0.9969], ["Si", 0.7483, 0.9704, 0.9979], ["Si", 0.5245, 0.7277, 0.9981], ["Si", 0.7321, 0.5241, 0.0028], ["O", 0.9343, 0.7782, 0.871], ["Ge", 0.6116, 0.4817, 0.6194], ["O", 0.2181, 0.7149, 0.4873], ["Ge", 0.8998, 0.7823, 0.572], ["N", 0.9636, 0.74, 0.5219], ["Ge", 0.2919, 0.9897, 0.9057], ["O", 0.2739, 0.7833, 0.5809], ["Ti", 0.3832, 0.6656, 0.6089], ["O", 0.6071, 0.106, 0.7837], ["O", 0.6589, 0.8046, 0.8787], ["O", 0.7795, 0.6356, 0.8267], ["Ge", 0.7827, 0.7904, 0.8429], ["Ti", 0.4764, 0.0541, 0.8303], ["O", 0.6533, 0.5035, 0.5643], ["Ti", 0.6391, 0.1535, 0.5356], ["Ti", 0.0517, 0.2015, 0.8921], ["Ge", 0.0257, 0.8845, 0.904], ["O", 0.0586, 0.7551, 0.7091], ["N", 0.1988, 0.5387, 0.9529], ["Ti", 0.2982, 0.2707, 0.85], ["O", 0.8093, 0.4015, 0.779], ["O", 0.8524, 0.162, 0.7903], ["Ti", 0.063, 0.3762, 0.6936], ["O", 0.9159, 0.3079, 0.6702], ["Ti", 0.0008, 0.6048, 0.8516], ["Ti", 0.1157, 0.4174, 0.5865], ["O", 0.8649, 0.8769, 0.9917], ["Ti", 0.9566, 0.2918, 0.7998], ["Ge", 0.9078, 0.0292, 0.7045], ["O", 0.5542, 0.4832, 0.7993], ["O", 0.4925, 0.7905, 0.9513], ["O", 0.4624, 0.8335, 0.6343], ["Ge", 0.3865, 0.1116, 0.5264], ["O", 0.735, 0.7545, 0.5705], ["N", 0.5419, 0.6124, 0.6443], ["O", 0.9324, 0.0725, 0.6518], ["O", 0.0878, 0.4736, 0.6406], ["O", 0.3898, 0.5158, 0.5806], ["O", 0.1591, 0.6035, 0.8658], ["N", 0.4482, 0.5894, 0.733], ["Ge", 0.5701, 0.8923, 0.9164], ["N", 0.6966, 0.9367, 0.6326], ["Ti", 0.7055, 0.4842, 0.8197], ["N", 0.4759, 0.2395, 0.5484], ["O", 0.5102, 0.7318, 0.5588], ["O", 0.6906, 0.0601, 0.8576], ["O", 0.4534, 0.985, 0.5703], ["O", 0.1608, 0.3481, 0.878], ["Ge", 0.58, 0.6328, 0.7008], ["Ge", 0.8448, 0.3116, 0.6165], ["O", 0.2326, 0.1401, 0.8951], ["O", 0.0612, 0.5276, 0.4766], ["Ti", 0.5916, 0.1654, 0.7266], ["O", 0.4762, 0.224, 0.857], ["Ge", 0.0688, 0.5738, 0.7632], ["O", 0.0051, 0.2784, 0.9451], ["O", 0.2335, 0.1346, 0.7375], ["O", 0.923, 0.2791, 0.8643], ["Ge", 0.4055, 0.3508, 0.585], ["O", 0.1484, 0.5492, 0.5552], ["O", 0.2451, 0.0383, 0.5494], ["N", 0.2307, 0.612, 0.7603], ["Ti", 0.0651, 0.6484, 0.662], ["O", 0.7083, 0.7111, 0.4843], ["O", 0.6918, 0.291, 0.7122], ["O", 0.2939, 0.962, 0.9617], ["O", 0.715, 0.5532, 0.7162], ["Ti", 0.3374, 0.8086, 0.7844], ["O", 0.2528, 0.1937, 0.4904], ["O", 0.3761, 0.3767, 0.4542], ["O", 0.2012, 0.8991, 0.7943], ["O", 0.6279, 0.6226, 0.986], ["Ge", 0.3121, 0.9336, 0.5916], ["O", 0.8495, 0.865, 0.703], ["N", 0.6832, 0.4109, 0.8748], ["O", 0.5281, 0.5482, 0.4881], ["Ge", 0.7537, 0.0447, 0.8044], ["O", 0.9286, 0.5096, 0.8892], ["Ti", 0.6212, 0.6375, 0.5303], ["N", 0.0161, 0.999, 0.7467], ["O", 0.5235, 0.271, 0.9467], ["O", 0.2485, 0.3107, 0.5894], ["Ge", 0.4004, 0.9211, 0.6775], ["O", 0.2851, 0.993, 0.6453], ["Ti", 0.7853, 0.0802, 0.9082], ["Ti", 0.3924, 0.5392, 0.7925], ["Ge", 0.8176, 0.0358, 0.6097], ["Ge", 0.3015, 0.2805, 0.7413], ["O", 0.9697, 0.7118, 0.6203], ["Ge", 0.0991, 0.1305, 0.5265], ["Ti", 0.1582, 0.0606, 0.7828], ["O", 0.4533, 0.2494, 0.7279], ["O", 0.3248, 0.1107, 0.8156], ["Ti", 0.6019, 0.8744, 0.5845], ["N", 0.6848, 0.984, 0.9465], ["O", 0.6106, 0.7886, 0.7146], ["O", 0.0226, 0.292, 0.7458], ["O", 0.7926, 0.4584, 0.9613], ["N", 0.4481, 0.9712, 0.8855], ["N", 0.7627, 0.1858, 0.5903], ["N", 0.9602, 0.038, 0.9016], ["Ge", 0.0908, 0.6477, 0.5147], ["O", 0.0412, 0.7866, 0.9494], ["O", 0.1282, 0.1219, 0.9879], ["Ti", 0.8021, 0.4155, 0.7156], ["O", 0.7704, 0.2259, 0.9298], ["O", 0.7577, 0.4361, 0.6398], ["O", 0.9606, 0.3554, 0.5795], ["O", 0.6754, 0.9933, 0.5492], ["O", 0.1779, 0.8914, 0.8841], ["O", 0.9965, 0.7009, 0.7907], ["O", 0.7435, 0.0549, 0.7153], ["Ti", 0.5242, 0.3472, 0.893], ["Ti", 0.8257, 0.3824, 0.91], ["N", 0.3761, 0.4285, 0.8767], ["N", 0.9916, 0.5229, 0.7132], ["O", 0.727, 0.2188, 0.4902], ["O", 0.9165, 0.9448, 0.5779], ["O", 0.5164, 0.3507, 0.627], ["O", 0.3063, 0.3597, 0.7922], ["O", 0.5256, 0.0132, 0.6962], ["O", 0.8762, 0.378, 0.4533], ["O", 0.3898, 0.6823, 0.821], ["O", 0.8672, 0.8859, 0.4516], ["O", 0.2334, 0.3699, 0.7017], ["O", 0.0942, 0.1786, 0.8213], ["O", 0.4569, 0.9156, 0.7951], ["O", 0.0546, 0.0334, 0.4813], ["Ge", 0.6846, 0.9112, 0.6899], ["Ti", 0.9616, 0.8318, 0.7508], ["N", 0.5075, 0.0713, 0.4881], ["Ge", 0.3063, 0.645, 0.709], ["O", 0.3402, 0.8241, 0.7191], ["O", 0.3659, 0.381, 0.9914], ["N", 0.2506, 0.6527, 0.6546], ["Ge", 0.2316, 0.4914, 0.9004], ["N", 0.8081, 0.8899, 0.7965], ["O", 0.3713, 0.8784, 0.4542], ["O", 0.0265, 0.4723, 0.8072]]}, "structure_after_r2scan": {"lattice_angstrom": [[10.88, 0.0, 0.0], [0.0, 10.88, 0.0], [0.0, 0.0, 30.763]], "sites_fractional": [["Si", 0.9814, 0.9757, 0.4424], ["Si", 0.2825, 0.2619, 0.4444], ["Si", 0.9842, 0.472, 0.4394], ["Si", 0.269, 0.7694, 0.4441], ["Si", 0.4764, 0.9807, 0.4448], ["Si", 0.7743, 0.2707, 0.4458], ["Si", 0.4775, 0.4823, 0.4457], ["Si", 0.773, 0.7712, 0.4449], ["Si", 0.1291, 0.3621, 0.3984], ["Si", 0.3776, 0.1214, 0.3962], ["Si", 0.1241, 0.8707, 0.398], ["Si", 0.3737, 0.6238, 0.3994], ["Si", 0.6251, 0.375, 0.4016], ["Si", 0.8747, 0.1242, 0.3997], ["Si", 0.6249, 0.875, 0.4001], ["Si", 0.8759, 0.6248, 0.3992], ["Si", 0.9998, 0.245, 0.3542], ["Si", 0.2469, 0.9993, 0.3542], ["Si", 0.0001, 0.7471, 0.3541], ["Si", 0.2484, 0.4984, 0.3553], ["Si", 0.5035, 0.2507, 0.3549], ["Si", 0.7475, 0.0009, 0.3553], ["Si", 0.5005, 0.7489, 0.3554], ["Si", 0.7477, 0.5004, 0.3556], ["Si", 0.125, 0.125, 0.3094], ["Si", 0.375, 0.375, 0.3094], ["Si", 0.125, 0.625, 0.3094], ["Si", 0.375, 0.875, 0.3094], ["Si", 0.625, 0.125, 0.3094], ["Si", 0.875, 0.375, 0.3094], ["Si", 0.625, 0.625, 0.3094], ["Si", 0.875, 0.875, 0.3094], ["Si", 0.0, 0.0, 0.2652], ["Si", 0.25, 0.25, 0.2652], ["Si", 0.0, 0.5, 0.2652], ["Si", 0.25, 0.75, 0.2652], ["Si", 0.5, 0.0, 0.2652], ["Si", 0.75, 0.25, 0.2652], ["Si", 0.5, 0.5, 0.2652], ["Si", 0.75, 0.75, 0.2652], ["Si", 0.125, 0.375, 0.221], ["Si", 0.375, 0.125, 0.221], ["Si", 0.125, 0.875, 0.221], ["Si", 0.375, 0.625, 0.221], ["Si", 0.625, 0.375, 0.221], ["Si", 0.875, 0.125, 0.221], ["Si", 0.625, 0.875, 0.221], ["Si", 0.875, 0.625, 0.221], ["Si", 0.0, 0.25, 0.1768], ["Si", 0.25, 0.0, 0.1768], ["Si", 0.0, 0.75, 0.1768], ["Si", 0.25, 0.5, 0.1768], ["Si", 0.5, 0.25, 0.1768], ["Si", 0.75, 0.0, 0.1768], ["Si", 0.5, 0.75, 0.1768], ["Si", 0.75, 0.5, 0.1768], ["Si", 0.125, 0.125, 0.1326], ["Si", 0.375, 0.375, 0.1326], ["Si", 0.125, 0.625, 0.1326], ["Si", 0.375, 0.875, 0.1326], ["Si", 0.625, 0.125, 0.1326], ["Si", 0.875, 0.375, 0.1326], ["Si", 0.625, 0.625, 0.1326], ["Si", 0.875, 0.875, 0.1326], ["Si", 0.9925, 0.0069, 0.0874], ["Si", 0.2506, 0.2509, 0.0884], ["Si", 0.9995, 0.5, 0.0878], ["Si", 0.2505, 0.7507, 0.0881], ["Si", 0.4985, 0.0015, 0.0884], ["Si", 0.7501, 0.2498, 0.0867], ["Si", 0.4954, 0.5049, 0.0885], ["Si", 0.7542, 0.7481, 0.0888], ["Si", 0.1224, 0.3743, 0.0441], ["Si", 0.3835, 0.1326, 0.0433], ["Si", 0.1251, 0.8806, 0.047], ["Si", 0.3711, 0.6282, 0.0415], ["Si", 0.6242, 0.3802, 0.0459], ["Si", 0.866, 0.1278, 0.0371], ["Si", 0.6198, 0.8688, 0.0471], ["Si", 0.8842, 0.6301, 0.0421], ["Si", 0.0277, 0.2296, 0.997], ["Si", 0.2344, 0.0231, 0.0059], ["Si", 0.9843, 0.7871, 0.9999], ["Si", 0.2597, 0.4838, 1.0], ["Si", 0.4811, 0.2866, 0.999], ["Si", 0.7498, 0.9693, 0.9996], ["Si", 0.5269, 0.7266, 0.9998], ["Si", 0.7334, 0.5222, 0.0042], ["O", 0.937, 0.7749, 0.8716], ["Ge", 0.615, 0.4757, 0.6196], ["O", 0.2176, 0.7138, 0.4888], ["Ge", 0.8986, 0.7729, 0.5716], ["N", 0.9585, 0.7219, 0.5222], ["Ge", 0.2937, 0.9866, 0.9069], ["O", 0.2734, 0.7772, 0.5818], ["Ti", 0.3854, 0.6595, 0.6087], ["O", 0.6071, 0.101, 0.7842], ["O", 0.6641, 0.8003, 0.8809], ["O", 0.7804, 0.6305, 0.8286], ["Ge", 0.7848, 0.7862, 0.8438], ["Ti", 0.4779, 0.0517, 0.8314], ["O", 0.6575, 0.4974, 0.5647], ["Ti", 0.6448, 0.1512, 0.5383], ["Ti", 0.054, 0.1991, 0.8932], ["Ge", 0.0273, 0.8814, 0.9052], ["O", 0.0568, 0.7459, 0.7092], ["N", 0.1984, 0.5346, 0.9545], ["Ti", 0.303, 0.2673, 0.8519], ["O", 0.8114, 0.3968, 0.7793], ["O", 0.8524, 0.1577, 0.7912], ["Ti", 0.0637, 0.3684, 0.6946], ["O", 0.9167, 0.2984, 0.6716], ["Ti", 0.0041, 0.6009, 0.8524], ["Ti", 0.1185, 0.4113, 0.5874], ["O", 0.8648, 0.8748, 0.9932], ["Ti", 0.9573, 0.286, 0.8008], ["Ge", 0.908, 0.0229, 0.7044], ["O", 0.5527, 0.4786, 0.8005], ["O", 0.4952, 0.7891, 0.9528], ["O", 0.4653, 0.8253, 0.6353], ["Ge", 0.3921, 0.1029, 0.5273], ["O", 0.7338, 0.749, 0.5721], ["N", 0.5434, 0.6056, 0.6445], ["O", 0.9331, 0.0628, 0.6513], ["O", 0.0893, 0.4661, 0.6418], ["O", 0.3936, 0.5087, 0.5816], ["O", 0.1624, 0.5976, 0.8665], ["N", 0.4478, 0.5856, 0.7327], ["Ge", 0.5738, 0.89, 0.9176], ["N", 0.6957, 0.9326, 0.6331], ["Ti", 0.7059, 0.4805, 0.8197], ["N", 0.4788, 0.2307, 0.5505], ["O", 0.5105, 0.7259, 0.5601], ["O", 0.6939, 0.0548, 0.8582], ["O", 0.4518, 0.9781, 0.5709], ["O", 0.1631, 0.344, 0.8782], ["Ge", 0.5807, 0.6281, 0.7009], ["Ge", 0.8472, 0.3051, 0.6177], ["O", 0.2352, 0.1382, 0.8966], ["O", 0.0701, 0.5159, 0.4785], ["Ti", 0.5923, 0.1592, 0.7266], ["O", 0.4813, 0.2188, 0.8589], ["Ge", 0.0675, 0.5681, 0.7635], ["O", 0.0078, 0.276, 0.9462], ["O", 0.2355, 0.1289, 0.7395], ["O", 0.9255, 0.2772, 0.8653], ["Ge", 0.4089, 0.3437, 0.5862], ["O", 0.1524, 0.5458, 0.5576], ["O", 0.2451, 0.0358, 0.5499], ["N", 0.2291, 0.6055, 0.7603], ["Ti", 0.0668, 0.6419, 0.6614], ["O", 0.7051, 0.7119, 0.4857], ["O", 0.6939, 0.2839, 0.7133], ["O", 0.2952, 0.9611, 0.963], ["O", 0.7134, 0.5473, 0.7178], ["Ti", 0.3404, 0.8057, 0.7849], ["O", 0.255, 0.1901, 0.491], ["O", 0.3758, 0.3745, 0.4562], ["O", 0.2031, 0.8956, 0.7953], ["O", 0.629, 0.6208, 0.9879], ["Ge", 0.308, 0.9289, 0.591], ["O", 0.8489, 0.8584, 0.7033], ["N", 0.6864, 0.4091, 0.8749], ["O", 0.527, 0.5431, 0.4897], ["Ge", 0.7536, 0.0393, 0.8043], ["O", 0.9325, 0.5077, 0.8905], ["Ti", 0.6211, 0.6317, 0.5308], ["N", 0.0147, 0.9918, 0.7472], ["O", 0.5288, 0.2707, 0.949], ["O", 0.2514, 0.3049, 0.5915], ["Ge", 0.4005, 0.9149, 0.6773], ["O", 0.2855, 0.9866, 0.6451], ["Ti", 0.7875, 0.0782, 0.9088], ["Ti", 0.3929, 0.5336, 0.7908], ["Ge", 0.8184, 0.0271, 0.6091], ["Ge", 0.3026, 0.2748, 0.7427], ["O", 0.9683, 0.705, 0.6206], ["Ge", 0.1044, 0.132, 0.5254], ["Ti", 0.1541, 0.0545, 0.7832], ["O", 0.4552, 0.245, 0.7302], ["O", 0.3268, 0.1078, 0.8182], ["Ti", 0.6012, 0.8687, 0.5852], ["N", 0.6871, 0.9835, 0.9478], ["O", 0.6109, 0.7831, 0.7157], ["O", 0.0275, 0.2863, 0.7473], ["O", 0.7921, 0.4559, 0.9622], ["N", 0.4508, 0.969, 0.887], ["N", 0.764, 0.1797, 0.5917], ["N", 0.9627, 0.0356, 0.9041], ["Ge", 0.0928, 0.6398, 0.5156], ["O", 0.0412, 0.7838, 0.9508], ["O", 0.1295, 0.1203, 0.9895], ["Ti", 0.8027, 0.4106, 0.7165], ["O", 0.7726, 0.2246, 0.9303], ["O", 0.7605, 0.4303, 0.6409], ["O", 0.9635, 0.3485, 0.5811], ["O", 0.6761, 0.9895, 0.5508], ["O", 0.1798, 0.8877, 0.8856], ["O", 0.9959, 0.696, 0.7909], ["O", 0.7439, 0.0483, 0.7159], ["Ti", 0.5287, 0.342, 0.8946], ["Ti", 0.828, 0.3808, 0.911], ["N", 0.3785, 0.4201, 0.8808], ["N", 0.9897, 0.5144, 0.714], ["O", 0.7299, 0.2167, 0.4924], ["O", 0.9171, 0.9353, 0.5776], ["O", 0.5206, 0.3444, 0.6281], ["O", 0.3092, 0.3544, 0.7938], ["O", 0.5242, 0.0069, 0.697], ["O", 0.8784, 0.3757, 0.4561], ["O", 0.3908, 0.6759, 0.8199], ["O", 0.8686, 0.8834, 0.4551], ["O", 0.234, 0.3653, 0.7035], ["O", 0.0919, 0.1694, 0.8226], ["O", 0.4587, 0.9111, 0.7967], ["O", 0.0592, 0.026, 0.4829], ["Ge", 0.6837, 0.9052, 0.6902], ["Ti", 0.959, 0.825, 0.7507], ["N", 0.5101, 0.0642, 0.4888], ["Ge", 0.3043, 0.6413, 0.7093], ["O", 0.3398, 0.8195, 0.7194], ["O", 0.367, 0.3797, 0.9928], ["N", 0.2511, 0.6478, 0.6547], ["Ge", 0.2322, 0.4863, 0.9025], ["N", 0.8104, 0.885, 0.7974], ["O", 0.3716, 0.8749, 0.4552], ["O", 0.0262, 0.468, 0.8082]]}, "definitions": "The barrier for holes is the channel's valence edge less the insulator's, and that for electrons is the insulator's conduction edge less the channel's. By our own rule, the glass's valence edge passes over one filled level for every 20 anions, which in oxides usually puts it 0.2 to 0.7 eV under the highest, and with nitrogen can put it further. Its conduction edge passes over up to as many empty levels that are spread over fewer than ten atoms.", "notes_on_the_results": {"why_null": "Most of this design's stacks have no gap, so charge can cross their interfaces and pin the line-up. The mean barriers are left null, as are those of each stack with no gap."}, "run_times": ["r²SCAN and HSE06 on the channel's crystal in our DFT code (8 atoms): 26 s on 16 vCPUs (Intel Xeon).", "melt, quench and vibrations of the glass with PET-MAD, 6 runs (113 atoms): 2,530 to 3,246 s each on 4 vCPUs (AMD EPYC).", "r²SCAN relaxation of the glass in our DFT code, 6 runs (113 atoms): 341 to 822 s each on 16 vCPUs (AMD EPYC, Intel Xeon).", "levels of the glass in our DFT code, once with HSE06 and twice with dielectric-dependent PBE0, 6 runs (113 atoms): 403 to 1,390 s each on 16 vCPUs (AMD EPYC, Intel Xeon).", "melt and quench of the insulator on the channel with PET-MAD, 10 runs (227 atoms): 1,005 to 5,344 s each on 16 vCPUs (AMD EPYC).", "r²SCAN relaxation of the stack in our DFT code, 10 runs (227 atoms): 140 to 290 s each on 16 vCPUs (AMD EPYC, Intel Xeon)."]}